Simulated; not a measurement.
{"step": "SiIN(CH3)2* → SiN(CH3)2* + I*", "face": "hexagonal MoSi₂(10-11)", "about": "Part of a network of reactions for the thermal atomic layer deposition of MoSi2 on itself. The slab was cut from the crystal at rev-vdW-DF2's lattice (a = 4.612, c = 6.600 Å), and is 6.8 Å thick, with its lowest 45% of atoms held and Si outermost. In rev-vdW-DF2 it had the lowest surface energy, by only 0.7%, of 24 endings of 6 low-index faces that aren't polar, each in its smallest cell, at chemical potentials midway between those of the film's equilibria with its two neighbouring solids. In rev-vdW-DF2's tests of this slab with Cl, CO and an adatom, a finer k-mesh than the energies' moved an energy of adsorption by up to 0.02 eV (1.5%), a wider cell (where the site was the same) by 0.02 eV (1.3%), and more held layers by 0.03 eV (2.0%), where the percentages are of those energies' mean size. The solid MoSi2 of a cycle's reactions is the usual form, against which this one's static energy is +0.028 eV an atom in rev-vdW-DF2. The film is taken to be this form of the crystal, though it may grow in another, or be amorphous.", "method": "Plane-wave PAW DFT in our DFT code. rev-vdW-DF2 made the structures and vibrations, from starts that learned potentials proposed, and r²SCAN+rVV10, optB88-vdW and RPBE are single points on those structures. optB88-vdW is close kin to rev-vdW-DF2, so their agreement shows little, and RPBE has no dispersion, so it binds large fragments too weakly. A star marks what is adsorbed. Each fragment is alone in its cell on a clean face, where a film that grows is crowded and rough. Energies are electronic, with no zero-point energy unless they say so. The slab is Mo18Si42, with its lowest 27 atoms held, in a cell of 1.07 nm² by 25 Å, with a dipole correction. Its k-mesh is 2×2 shifted for structures and 3×3 for energies, which are extrapolated from a Gaussian smearing of 0.2 eV. Each energy had a search for lower electronic states. rev-vdW-DF2's also tested for a magnet, and the other methods have spin only where it found one. Wavenumbers are with the slab held still, so by the reduced mass the stretch of a bond to one of its atoms is too low, by up to about half where that atom is much the lighter. Reactants and products are each at their lowest found, and apart, from runs that aren't among those timed here. Atoms count as bonded within 1.22 times the sum of their covalent radii plus 0.1 Å, and hollows of different stacking aren't told apart.", "search": "The learned potential PET-MAD began 18 scans and 40 guesses with the bonds half made, and refined the lowest, which it also tried at 24 other places. Another learned potential climbed from 32 copies of the lowest tops. DFT tried 4 of the lowest paths, and a lower one may exist. Moves between sites and conformers are taken to be faster than the step. One calculator jumped between all these structures, which is the likely cause of any warning on its trajectory's energy.", "known_errors": ["Against 15 barriers of small molecules on Ru, Rh, Ir and NiAl, derived from measurements (three are those of functionals that match molecular beams, one of them RPBE), the mean absolute error was 0.41 eV (46% of the mean size) in rev-vdW-DF2, 0.50 (55%) in r²SCAN+rVV10, 0.35 (39%) in optB88-vdW and 0.16 (18%) in RPBE. On average rev-vdW-DF2 put the 7 from the gas 0.56 eV (77%) too low, the 5 splittings on the surface 0.29 eV (31%) too low and the 3 recombinations 0.28 eV (22%) too high. In rev-vdW-DF2, 29 differences between them of over 0.2 eV (0.87 on average) were 58% off, and 86% had the right sign. So rev-vdW-DF2 missed our pass mark (0.2 eV and 25%, with differences under 50% off and 85% right in sign). RPBE met it. Trends between faces are barely tested. No measured case had a halogen, a precursor or a large ligand, or was on Mo or a silicide.", "A random 162 steps were searched again on PET-MAD alone, about three times as hard and from another seed. In rev-vdW-DF2 its top was over 0.1 eV lower (about 14% of a typical barrier) in 24, and that much higher in 11. Only 10 of the lower ones were converged saddles that lead to the products, and those were at most 0.5 eV lower.", "As a test of the program alone, VASP made r²SCAN+rVV10 single points on the same structures for 1099 steps of smaller fragments without spin. Its barriers differed from our DFT code's by a mean 0.004 eV (0.6% of their mean size), and by at most 0.03."], "outcome": "The top is a saddle that was converged on DFT's forces, with a negative curvature along its mode. DFT relaxations from its two sides gave the structures before and after it. Those could stop at 0.05 eV/Å, so either may be a shelf and no true minimum.", "top_above_the_reactants_eV": {"rev-vdW-DF2": 0.44, "r²SCAN+rVV10": 0.51, "optB88-vdW": 0.43, "RPBE": 0.32, "range": "0.19 eV, 45% of their mean size (0.08 eV without RPBE)"}, "reaction_energy_eV": {"rev-vdW-DF2": -0.42, "r²SCAN+rVV10": -0.57, "optB88-vdW": -0.42, "RPBE": -0.62, "range": "0.20 eV, 39% of their mean size (0.15 eV without RPBE)", "signs": "agree"}, "rates": {"about": "By transition-state theory, at kT/h over the highest in free energy of the top and the two sides, with no tunnelling, diffusion or count of equivalent paths. Where two fragments meet, a constant is per site, and is to be multiplied by both coverages. The adsorbate's atoms vibrate harmonically on a rigid slab, with imaginary modes and those under 50 cm⁻¹ raised to that, which understates the entropy of what is loosely bound.", "°C": [200, 300, 400], "forward": {"rev-vdW-DF2_zero_point_change_to_the_top_eV": -0.03, "rev-vdW-DF2_prefactor_over_the_top_at_300_°C_per_s": "7.2e+12", "log10_rate_constant_per_s": {"rev-vdW-DF2": [8.4, 9.2, 9.8], "r²SCAN+rVV10": [7.7, 8.6, 9.3], "optB88-vdW": [8.5, 9.3, 9.9], "RPBE": [9.7, 10.3, 10.7], "range": [2.0, 1.7, 1.4], "range_without_RPBE": [0.8, 0.7, 0.6]}}, "backward": {"rev-vdW-DF2_zero_point_change_to_the_top_eV": 0.0, "rev-vdW-DF2_prefactor_over_the_top_at_300_°C_per_s": "4.5e+11", "log10_rate_constant_per_s": {"rev-vdW-DF2": [2.6, 4.1, 5.3], "r²SCAN+rVV10": [0.2, 2.2, 3.6], "optB88-vdW": [2.6, 4.2, 5.3], "RPBE": [1.7, 3.4, 4.7], "range": [2.4, 2.0, 1.7], "range_without_RPBE": [2.4, 2.0, 1.7]}}}, "in_rev-vdW-DF2": {"apart": {"SiIN(CH3)2*": "N to 1 Si; Si to 2 Mo and 3 Si", "SiN(CH3)2*": "Si to 2 Mo and 3 Si", "I*": "I to 1 Mo and 1 Si"}, "along_the_path": {"before": {"eV_against_the_top_on_the_structures_mesh": -0.05, "parting_Si10–I11_Å": 2.59, "bonded": "N to 1 Si; Si to 2 Mo and 2 Si"}, "top": {"eV_against_the_top_on_the_structures_mesh": 0.0, "parting_Si10–I11_Å": 2.75, "bonded": "Si to 2 Mo and 3 Si; I to 1 Si"}, "after": {"eV_against_the_top_on_the_structures_mesh": -0.16, "parting_Si10–I11_Å": 3.58, "bonded": "Si to 2 Mo and 3 Si; I to 1 Si"}}, "at_the_top": {"bonds_to_the_slab_Å": {"Si10–Mo(s)": [2.52, 2.57], "Si10–Si(s)": [2.57, 2.84, 2.9], "I11–Si(s)": [2.95]}, "own_bonds_Å": {"C1–N5": 1.47, "N5–C6": 1.47, "N5–Si10": 1.82, "Si10–I11": 2.75}, "bader_charge_e": -0.22, "bader_charges_e": {"C1": 0.3, "N5": -1.35, "C6": 0.3, "Si10": 0.8, "I11": -0.39}, "work_function_eV": {"clean": 5.07, "with_it": 4.37}, "d_band_centre_of_the_bonded_atoms_when_clean_eV": -0.19, "largest_move_of_a_slab_atom_Å": 0.2, "wavenumbers_cm-1": "6 41 80 87 117 151 160 192 221 234 280 333 374 422 576 902 1008 1059 1102 1115 1204 1377 1402 1407 1422 1434 1442 2903 2907 2967 2971 2999 3021", "structure_Å": "C1 0.00 0.00 2.57; H2 -0.68 0.60 1.96; H3 0.82 0.64 2.94; H4 -0.56 -0.39 3.44; N5 0.56 -1.12 1.80; C6 1.39 -1.92 2.70; H7 0.84 -2.15 3.64; H8 2.31 -1.36 2.95; H9 1.69 -2.88 2.25; Si10 -0.56 -1.89 0.58; I11 -1.65 -3.70 2.32; Mo(s) 0.35 -2.91 -1.55; Mo(s) -1.06 -0.09 -1.19; Si(s) -1.80 -4.24 -0.57; Si(s) 1.40 -0.58 -0.47; Si(s) -3.31 -1.46 0.00"}}, "doubts": ["Some of these results are doubtful; see the notes after them."], "notes_on_the_results": {"doubts": ["I* moves an atom of the slab by 0.85 Å, so it doesn't simply lie on the face as that was cut.", "On a rigid slab the saddle has no imaginary mode, so its lowest one is left out of the rates."]}, "run_times": ["a search for a fragment's poses with the learned potential PET-MAD (71 atoms): 697 s on 16 vCPUs (Intel Xeon).", "a search for a step's saddles with the learned potential PET-MAD (71 atoms): 911 s on 16 vCPUs (Intel Xeon).", "rev-vdW-DF2 search for a saddle and its ends in our DFT code, with the learned potential PET-MAD choosing the steps, 2 runs (71 atoms): 305 to 533 s each on 16 vCPUs (AMD EPYC, Intel Xeon).", "rev-vdW-DF2 relaxation of a slab in our DFT code (60 atoms): 35 s on 16 vCPUs (Intel Xeon).", "rev-vdW-DF2 single point on a slab in our DFT code, with a search for lower electronic states, 3 runs (60 to 71 atoms): 21 to 235 s each on 16 vCPUs (AMD EPYC, Intel Xeon).", "r²SCAN+rVV10 single point on a slab in our DFT code, with a search for lower electronic states, 2 runs (60 to 71 atoms): 94 to 191 s each on 16 vCPUs (Intel Xeon).", "optB88-vdW single point on a slab in our DFT code, with a search for lower electronic states, 2 runs (60 to 71 atoms): 38 s each on 16 vCPUs (AMD EPYC, Intel Xeon).", "RPBE single point on a slab in our DFT code, with a search for lower electronic states, 2 runs (60 to 71 atoms): 33 to 40 s each on 16 vCPUs (Intel Xeon).", "searches for saddles and their ends with a learned potential, and not DFT (71 atoms): 25 s on one shared H100.", "rev-vdW-DF2 force constants of an adsorbate by finite differences in our DFT code, 2 runs (71 atoms): 319 to 521 s each on 16 vCPUs (AMD EPYC)."]}